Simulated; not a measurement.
{"formula": "Ca7MgZn2", "space_group": "I4/mmm", "property": "Bader charges", "method": {"name": "r²SCAN, with Bader's analysis of the density", "program": "our DFT code", "known_error": "In our tests on over 100 crystals, our DFT code's and VASP's mean charges of an element differed by 0.01 e in the median, and by about 0.3 e at most, in perchlorates, where our DFT code's match a calculation with all the electrons."}, "notes": ["Sites are numbered by element in the order of the structure's list, and are given only where an element's atoms differ by 0.05 e or more.", "A Bader charge is not an oxidation state: in a salt it's usually smaller, and in an alloy it also counts how the atoms share the space.", "Our own script averages the atoms' charges, and gives any maximum of the density on a bond between two like atoms of a non-metal or metalloid to those atoms.", "Electrons between the atoms, as in an electride, count as an atom's unless the density has a maximum there.", "The remaining notes are on the crystal's structure and ground state.", "r²SCAN can give a metal moments that are too large, or that the real one lacks, and can choose the wrong order."], "caution": "The crystal's structure or ground state is in some doubt; see the notes after the results.", "structure": {"cell": {"a": 5.202, "c": 25.25}, "sites": [["Ca", "2a", 0, 0, 0], ["Ca", "4d", 0, 0.5, 0.25], ["Ca", "8g", 0, 0.5, 0.1079], ["Mg", "2b", 0, 0, 0.5], ["Zn", "4e", 0, 0, 0.1743]], "relaxed_in": "r²SCAN", "starting_structure": "a calculated one from the Alexandria database"}, "values": {"mean_charges_e": {"Ca": 1.14, "Mg": -2.39, "Zn": -2.81}, "charges_of_unlike_sites_e": {"Ca1": 1.07, "Ca2": 1.22, "Ca3": 1.13}, "mean_basin_volumes_Å3": {"Ca": 20.8, "Mg": 71.5, "Zn": 62.4}}, "ground_state": {"method": "r²SCAN", "program": "our DFT code", "energy_above_hull_meV_per_atom": 84, "magnetic_order": "ferromagnetic", "kind_of_order_is_decided_in_this_method": false}, "notes_on_the_results": {"notes": ["The remaining notes are on the crystal's structure and ground state.", "The magnetic order is undecided, since the lowest states are too close to rank with confidence."]}, "run_times": {"this_property": ["Our DFT code, r²SCAN single point with Bader charges (10 atoms, 256 k-points, spin-polarised): 38 s on 16 vCPUs (AMD EPYC)."]}}